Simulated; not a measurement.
{"formula": "YFe3", "space_group": "R-3m", "property": "relaxed structure and ground state", "method": {"name": "revPBE", "program": "dft", "in_general": "The crystal is relaxed with density functional theory in a plane-wave PAW code, using revPBE, a GGA functional, with spin. DFT starts from a learned potential's guess (PET-MAD or PET-OMat) where that lies near the starting structure, and from the starting structure too where the guess goes far. A few collinear magnetic orders are tried wherever a moment survives, and the relaxation keeps the starting symmetry unless such an order lowers it. All this is at 0 K, for perfectly ordered crystals, without zero-point energy, spin–orbit coupling, a Hubbard U or long-range dispersion forces."}, "structure": {"cell": {"a": 5.163, "c": 24.51}, "sites": [["Y", "3a", 0, 0, 0], ["Y", "6c", 0, 0, 0.142], ["Fe", "3b", 0, 0, 0.5], ["Fe", "6c", 0, 0, 0.3326], ["Fe", "18h", 0.1658, 0.8342, 0.4143]], "relaxed_in": "revPBE", "starting_structure": "a calculated one from the Materials Project", "before_relaxation": {"space_group": "R-3m", "cell": {"a": 5.147, "c": 24.315}, "sites": [["Y", "3a", 0, 0, 0], ["Y", "6c", 0, 0, 0.142], ["Fe", "3b", 0, 0, 0.5], ["Fe", "6c", 0, 0, 0.3326], ["Fe", "18h", 0.166, 0.834, 0.4143]]}}, "values": {"volume_Å3_per_atom": 15.71, "density_g_per_cm3": 6.77, "formation_energy_eV_per_atom": -0.063, "band_gap_eV": 0.0, "magnetic_order": "ferromagnetic", "net_spin_moment_μB_per_formula_unit": 5.97, "largest_atomic_spin_moment_μB": 2.39}, "notes_on_the_results": {"notes": ["Relaxed YFe₃: space group R-3m, 12 atoms in the primitive cell, 15.71 Å³ per atom, 6.77 g/cm³", "Neighbours: Y1 has 18 Fe (6 at 2.98 and 12 at 3.26 Å) and 2 Y at 3.48 Å. Y2 has 12 Fe (6 at 2.98, 3 at 3.04 and 3 at 3.09 Å) and 4 Y (3 at 3.22 and 1 at 3.48 Å). Fe1 has 6 Fe at 2.57 Å and 6 Y at 3.04 Å [icosahedron]. Fe2 has 9 Fe (3 at 2.47, 3 at 2.49 and 3 at 2.98 Å) and 3 Y at 2.98 Å. Fe3 has 7 Fe at 2.47 to 2.59 Å and 5 Y (2 at 2.98, 1 at 3.09 and 2 at 3.26 Å) [icosahedron].", "Formation energy: −0.063 eV per atom, from hcp Y (space group P6_3/mmc) and ferromagnetic bcc Fe (space group Im-3m).", "Magnetism: ferromagnetic, with a net moment of 5.97 μB per formula unit (μ₀M = 1.108 T). The moments within atomic spheres, whose radii are about 0.4 of each atom's shortest bond and so grow with it, are Y1 −0.27, Y2 −0.36, Fe1 2.10, Fe2 2.39, Fe3 2.27 μB. The opposed moments on Y are too small to count in the order's name, and over 0.5 μB they would make it ferrimagnetic.", "This is the lowest state found from 20 collinear starts. On the structure relaxed from parallel spins, rougher runs with fewer k-points give the states these energies in meV per Fe, by the share of pairs that are opposed: parallel, 0; none of Fe2–Fe3 at 2.47 Å, all at 2.49 Å and none of Fe1–Fe3 at 2.57 Å, +59; all of Fe2–Fe3 at 2.47 Å, none at 2.49 Å and none of Fe1–Fe3 at 2.57 Å, +68. With each relaxed and with the full k-points, the best other state lies 53 meV per Fe higher. The list leaves out further states, from +88 up.", "Band gap (revPBE): none, so it is a metal. The density of states at the Fermi level, averaged over about 0.1 eV, is 0.89 per eV per atom. Its spin polarisation is 25%, in favour of the minority spin."]}, "run_times": {"this_calculation": ["revPBE single point, 14 runs: from 6 s (12 atoms, 64 k-points, spin-polarised) to 29 s (12 atoms, 500 k-points, spin-polarised) on 4 vCPUs (AMD EPYC), summing to 3.5 min.", "revPBE single point, 2 runs (spin-polarised): 17 s (24 atoms, 256 k-points) and 19 s (12 atoms, 196 k-points, light settings) on 16 vCPUs (AMD EPYC).", "revPBE relaxation, 3 runs (spin-polarised): from 9 s (12 atoms, 196 k-points, 7 steps) to 28 s (12 atoms, 256 k-points, 6 steps) on 16 vCPUs (AMD EPYC), summing to 54 s.", "revPBE single point, 5 runs (spin-polarised, light settings): from 14 s (12 atoms, 196 k-points) to 45 s (24 atoms, 98 k-points) on 4 vCPUs (AMD EPYC), summing to 2.4 min.", "revPBE single point, 2 runs (12 atoms, 196 k-points, spin-polarised, light settings): 80 s to 2.2 min each on 16 vCPUs.", "revPBE single point, with its SCF unconverged (12 atoms, 196 k-points, spin-polarised, light settings): 4.8 min on 4 vCPUs (AMD EPYC).", "revPBE single point with band energies (12 atoms, 500 k-points, bands at 150 k-points, spin-polarised): 15 s on 16 vCPUs (AMD EPYC).", "Together these used 2.1 vCPU-hours."]}}